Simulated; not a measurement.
{"formula": "PdAu2F8", "space_group": "P2_1/c", "property": "phonon spectrum", "method": {"name": "harmonic phonons by finite displacements in r²SCAN", "program": "The DFT code for the forces and phonopy 4.13 for the interpolation, with our own scripts for the force constants and sums", "known_error": "In our tests of r²SCAN on magnetic insulators, mostly with a U, the highest optical frequency at Γ, without any longitudinal shift, was typically 1% from the measured one and at worst 35% (17 crystals), and the entropy, which lacks the spins' part, up to 22% too low (4)."}, "notes": ["The force constants are from frozen waves at 8 distinct wavevectors, on a superlattice that is at least 10 Å across.", "The LO–TO splitting is from Born charges and ε∞ found by perturbation theory with PBEsol+U, on the crystal as relaxed in PBEsol+U, with a U of 3.5 eV on Pd, so the longitudinal modes and the highest frequency are less sure than the rest.", "The optical frequencies at Γ are without the shift of the longitudinal modes.", "The sums over the modes are given whether or not the crystal survives to each temperature, and leave out anharmonicity, thermal expansion and the spins' part.", "An instability between the calculated wavevectors could be missed, as could a weak one to a uniform strain.", "The Debye temperature is that of a Debye spectrum with the same mean frequency, and can lie far from the usual one, which rests on the sound waves.", "Wavevectors q are in the reciprocal axes of the conventional cell.", "The values leave out spin–orbit coupling.", "The remaining notes are on the crystal's structure and ground state.", "r²SCAN can choose the wrong magnetic order, or give one to a crystal that really has none."], "caution": "Some of these results are doubtful; see the notes after them.", "values": {"has_imaginary_modes": false, "highest_frequency_cm-1": 627, "optical_frequencies_at_gamma_cm-1": [30, 47, 53, 56, 61, 66, 68, 77, 89, 90, 102, 106, 116, 121, 129, 131, 141, 148, 155, 161, 165, 177, 181, 184, 186, 197, 201, 211, 217, 221, 221, 228, 235, 235, 237, 277, 288, 288, 303, 313, 315, 315, 316, 318, 326, 333, 335, 516, 521, 522, 525, 541, 544, 545, 547, 553, 554, 557, 574, 594, 595, 597, 617], "highest_longitudinal_frequency_at_gamma_cm-1": 627, "frequencies_at_zone_boundary_cm-1": {"q = (0, 1/2, 0)": [21, 21, 27, 27, 48, 48, 61, 61, 65, 65, 82, 82, 93, 93, 114, 114, 120, 120, 137, 137, 149, 149, 169, 169, 175, 175, 189, 189, 206, 206, 208, 208, 220, 220, 233, 233, 236, 236, 282, 282, 294, 294, 312, 312, 319, 319, 328, 328, 331, 331, 519, 519, 522, 522, 544, 544, 545, 545, 556, 556, 580, 580, 594, 594, 617, 617], "q = (1/2, 0, 1/2)": [33, 33, 43, 43, 52, 52, 62, 62, 68, 68, 76, 76, 98, 98, 106, 106, 124, 124, 145, 145, 153, 153, 169, 169, 175, 175, 182, 182, 195, 195, 211, 211, 220, 220, 236, 236, 238, 238, 286, 286, 294, 294, 309, 309, 313, 313, 329, 329, 341, 341, 519, 519, 524, 524, 542, 542, 548, 548, 553, 553, 566, 566, 592, 592, 601, 601], "q = (1/2, 1/2, 1/2)": [35, 35, 43, 43, 56, 56, 62, 62, 63, 63, 76, 76, 101, 101, 109, 109, 126, 126, 132, 132, 158, 158, 166, 166, 177, 177, 186, 186, 196, 196, 213, 213, 220, 220, 231, 231, 241, 241, 287, 287, 294, 294, 311, 311, 311, 311, 326, 326, 341, 341, 520, 520, 523, 523, 543, 543, 547, 547, 555, 555, 568, 568, 592, 592, 599, 599], "q = (0, 1/2, 1/2)": [44, 44, 45, 45, 52, 52, 68, 68, 70, 70, 79, 79, 89, 89, 100, 100, 110, 110, 134, 134, 143, 143, 153, 153, 178, 178, 181, 181, 199, 199, 205, 205, 221, 221, 244, 244, 249, 249, 286, 286, 294, 294, 307, 307, 315, 315, 324, 324, 340, 340, 522, 522, 523, 523, 543, 543, 547, 547, 555, 555, 567, 567, 602, 602, 613, 613], "q = (0, 0, 1/2)": [44, 44, 48, 48, 55, 55, 62, 62, 74, 74, 77, 77, 81, 81, 105, 105, 108, 108, 135, 135, 142, 142, 160, 160, 171, 171, 190, 190, 192, 192, 211, 211, 216, 216, 244, 244, 249, 249, 287, 287, 294, 294, 303, 303, 318, 318, 326, 326, 338, 338, 519, 519, 526, 526, 542, 542, 547, 547, 555, 555, 571, 571, 601, 601, 613, 613], "q = (1/2, 0, 0)": [46, 50, 58, 58, 62, 62, 64, 68, 73, 74, 80, 82, 84, 89, 93, 105, 112, 120, 129, 133, 145, 147, 155, 156, 172, 175, 181, 190, 195, 196, 205, 208, 221, 222, 243, 243, 245, 251, 282, 287, 291, 303, 308, 309, 309, 322, 323, 327, 331, 336, 519, 521, 526, 526, 543, 547, 548, 548, 555, 555, 556, 575, 596, 597, 602, 602], "q = (1/2, 1/2, 0)": [48, 48, 61, 61, 65, 65, 67, 67, 78, 78, 79, 79, 82, 82, 102, 102, 106, 106, 133, 133, 141, 141, 162, 162, 175, 175, 188, 188, 192, 192, 213, 213, 216, 216, 243, 243, 247, 247, 284, 284, 296, 296, 305, 305, 320, 320, 328, 328, 330, 330, 520, 520, 525, 525, 543, 543, 548, 548, 554, 554, 566, 566, 597, 597, 603, 603]}, "dispersion_cm-1": {"(ζ, 0, 0)": {"ζ = 0": [0, 0, 0, 30, 47, 53, 56, 61, 66, 68, 77, 89, 90, 102, 107, 116, 123, 129, 131, 142, 148, 155, 161, 165, 177, 182, 184, 186, 200, 201, 211, 217, 221, 221, 228, 235, 235, 237, 277, 288, 288, 303, 313, 315, 316, 317, 324, 326, 335, 339, 516, 521, 522, 525, 541, 545, 547, 548, 553, 554, 573, 574, 594, 597, 607, 617], "ζ = 1/4*": [33, 37, 43, 47, 50, 62, 64, 64, 70, 72, 75, 79, 93, 94, 99, 101, 120, 125, 140, 141, 144, 149, 164, 165, 170, 174, 179, 181, 194, 201, 210, 211, 214, 220, 239, 240, 244, 245, 281, 289, 296, 296, 305, 308, 314, 320, 325, 333, 335, 337, 519, 520, 522, 526, 541, 544, 545, 546, 553, 554, 572, 573, 596, 601, 603, 606], "ζ = 1/2": [46, 50, 58, 58, 62, 62, 64, 68, 73, 74, 80, 82, 84, 89, 93, 105, 112, 120, 129, 133, 145, 147, 155, 156, 172, 175, 181, 190, 195, 196, 205, 208, 221, 222, 243, 243, 245, 251, 282, 287, 291, 303, 308, 309, 309, 322, 323, 327, 331, 336, 519, 521, 526, 526, 543, 547, 548, 548, 555, 555, 556, 575, 596, 597, 602, 602]}, "(0, ζ, 0)": {"ζ = 0": [0, 0, 0, 30, 47, 53, 56, 61, 66, 68, 77, 90, 90, 102, 106, 119, 121, 129, 131, 141, 148, 155, 161, 165, 177, 181, 186, 186, 197, 201, 213, 217, 221, 223, 228, 235, 235, 238, 277, 288, 288, 303, 313, 315, 316, 318, 318, 328, 333, 336, 516, 522, 522, 525, 541, 544, 545, 549, 553, 557, 574, 585, 594, 595, 615, 617], "ζ = 1/4*": [11, 14, 26, 29, 41, 52, 59, 62, 65, 72, 73, 87, 90, 101, 105, 119, 120, 125, 133, 141, 145, 155, 163, 167, 175, 181, 184, 194, 195, 203, 211, 216, 221, 221, 229, 235, 235, 236, 278, 286, 290, 300, 311, 314, 318, 319, 322, 328, 332, 334, 517, 522, 522, 524, 542, 544, 545, 548, 554, 556, 576, 583, 594, 595, 616, 618], "ζ = 1/2": [21, 21, 27, 27, 48, 48, 61, 61, 65, 65, 82, 82, 93, 93, 114, 114, 120, 120, 137, 137, 149, 149, 169, 169, 175, 175, 189, 189, 206, 206, 208, 208, 220, 220, 233, 233, 236, 236, 282, 282, 294, 294, 312, 312, 319, 319, 328, 328, 331, 331, 519, 519, 522, 522, 544, 544, 545, 545, 556, 556, 580, 580, 594, 594, 617, 617]}, "(0, 0, ζ)": {"ζ = 0": [0, 0, 0, 30, 47, 53, 56, 61, 66, 68, 77, 89, 90, 102, 106, 116, 122, 129, 131, 144, 148, 155, 161, 165, 177, 182, 184, 186, 198, 201, 211, 217, 221, 221, 228, 235, 235, 237, 277, 288, 288, 303, 313, 315, 315, 316, 320, 326, 335, 338, 516, 521, 522, 527, 541, 545, 547, 550, 553, 554, 568, 574, 594, 597, 617, 627], "ζ = 1/4*": [19, 27, 32, 47, 53, 59, 59, 63, 69, 73, 73, 78, 86, 95, 97, 114, 119, 124, 136, 138, 144, 151, 154, 157, 175, 179, 186, 187, 196, 198, 209, 214, 215, 217, 237, 240, 244, 245, 281, 289, 291, 300, 305, 308, 315, 319, 322, 331, 334, 338, 518, 518, 524, 527, 541, 544, 547, 548, 553, 554, 566, 580, 599, 603, 606, 622], "ζ = 1/2": [44, 44, 48, 48, 55, 55, 62, 62, 74, 74, 77, 77, 81, 81, 105, 105, 108, 108, 135, 135, 142, 142, 160, 160, 171, 171, 190, 190, 192, 192, 211, 211, 216, 216, 244, 244, 249, 249, 287, 287, 294, 294, 303, 303, 318, 318, 326, 326, 338, 338, 519, 519, 526, 526, 542, 542, 547, 547, 555, 555, 571, 571, 601, 601, 613, 613]}}, "density_of_states": {"bin_width_cm-1": 40, "percent_of_modes": [3, 15, 8, 9, 11, 9, 4, 12, 6, 0, 0, 0, 2, 13, 6, 3]}, "mean_frequency_cm-1": 270, "mean_frequency_by_element_cm-1": {"Pd": 160, "Au": 144, "F": 315}, "debye_temperature_of_the_mean_frequency_K": 518, "widest_gap_cm-1": 175, "branch_groups": [{"branches": 38, "range_cm-1": [0, 251], "kinetic_energy_percent": {"F": 60, "Au": 27, "Pd": 13}}, {"branches": 12, "range_cm-1": [277, 341], "kinetic_energy_percent": {"F": 88}}, {"branches": 4, "range_cm-1": [516, 528], "kinetic_energy_percent": {"F": 99}}, {"branches": 8, "range_cm-1": [540, 585], "kinetic_energy_percent": {"F": 91}}, {"branches": 4, "range_cm-1": [591, 627], "kinetic_energy_percent": {"F": 86, "Au": 14}}], "zero_point_energy_meV_per_atom": 50.2, "vibrational_free_energy_meV_per_atom": {"50 K": 49, "100 K": 46, "200 K": 30, "298 K": 6, "600 K": -108, "1000 K": -316}, "vibrational_entropy_J_per_K_mol_atoms": {"50 K": 3.7, "100 K": 9.7, "200 K": 19.9, "298 K": 27.7, "600 K": 43.5, "1000 K": 55.9}, "isochoric_heat_capacity_J_per_K_mol_atoms": {"50 K": 5.9, "100 K": 11.5, "200 K": 17.9, "298 K": 20.9, "600 K": 23.8, "1000 K": 24.5}, "isochoric_specific_heat_at_298_K_J_per_g_K": 0.353, "mean_on_site_force_constant_N_per_m": {"Pd": 213, "Au": 542, "F": 146}, "rms_displacement_along_one_axis_at_298_K_Å": null, "rms_displacement_along_one_axis_at_0_K_Å": {"Pd": 0.039, "Au": 0.035, "F": 0.067}, "rms_displacement_by_axis_at_298_K_Å": null}, "structure": {"cell": {"a": 5.193, "b": 10.935, "c": 7.656, "beta": 133.37}, "sites": [["Pd", "2a", 0, 0, 0], ["Au", "4e", 0.2522, 0.186, 0.5172], ["F", "4e", 0.0662, 0.6027, 0.2943], ["F", "4e", 0.0681, 0.1553, 0.857], ["F", "4e", 0.4424, 0.0284, 0.6785], ["F", "4e", 0.455, 0.7293, 0.182]], "relaxed_in": "r²SCAN", "starting_structure": "a measured one from the Crystallography Open Database"}, "ground_state": {"method": "r²SCAN", "program": "dft", "energy_above_hull_meV_per_atom": 0, "magnetic_order": "antiferromagnetic"}, "notes_on_the_results": {"notes": ["The zone's boundary is listed only where a wave doubles the cell. The softest mode there has 61% of its kinetic energy on Au, 26% on F and 13% on Pd, and moves the atoms mostly along a.", "In the interpolation, a few waves near zero frequency give 14% of the atoms' mass-weighted mean square displacement when warm. So the displacements at 298 K are unsettled and may be far off, and those at 0 K and the sums at 50 to 200 K are less sure than the rest.", "The forces are those of its calculated antiferromagnetic order at 0 K.", "The dispersion's lines are in the reciprocal axes of the conventional cell, and run from Γ up to the wave that doubles the primitive cell. A point with * is interpolated, which is least sure for the lowest branches, and can make a real mode imaginary. At ζ = 0 the longitudinal modes have their shift for that direction. Here the interpolation may well make the lowest modes too soft.", "The remaining notes are on the crystal's structure and ground state.", "Without a U, the gap in r²SCAN of a compound with moments on an open d shell can be several times too narrow."]}, "run_times": {"this_property": ["r²SCAN single point, 159 runs (spin-polarised): from 21 s (22 atoms, 64 k-points) to 3.7 min (44 atoms, 32 k-points) on 16 vCPUs, summing to 3.2 h.", "PBEsol+U single point (22 atoms, 36 k-points, spin-polarised): 25 s on 4 vCPUs (AMD EPYC).", "PBEsol+U single point (22 atoms, 128 k-points, spin-polarised): 22 s on 16 vCPUs (AMD EPYC).", "PBEsol+U relaxation (22 atoms, 36 k-points, spin-polarised, 7 steps): 21 s on 16 vCPUs (AMD EPYC).", "PBEsol+U single point with band energies, 3 runs (22 atoms, 128 k-points, spin-polarised): from 28 s (bands at 15 k-points) to 49 s (bands at 139 k-points) on 16 vCPUs (AMD EPYC), summing to 1.9 min.", "PBEsol+U DFPT permittivity and Born charges with their ground state (22 atoms, 48 k-points, 192-point k-mesh for the field's response in a reduced basis, spin-polarised): 4.7 min on 32 vCPUs (AMD EPYC).", "phonopy, phonon spectrum and thermal properties from given force constants (22 atoms): 18 s on 4 vCPUs (Intel Xeon).", "phonopy, phonon density of states from given force constants (22 atoms): 6 s on 4 vCPUs (Intel Xeon).", "phonopy, phonon dispersion from given force constants (22 atoms): 2 s on 4 vCPUs (Intel Xeon).", "Together these used 54 vCPU-hours."]}}